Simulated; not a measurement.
{"formula": "BaSc2P2", "space_group": "P-3m1", "property": "orbital make-up of the electronic states", "method": {"name": "r²SCAN+rVV10, with Löwdin's projections of the states", "program": "our DFT code", "known_error": "In our tests on 61 crystals, our DFT code and VASP agreed within 0.05 eV on a centre and 1 point on a share nine times in ten, but another choice of orbitals often changes a share by 10 to 60% of itself, and typically moves a centre by 0.1 eV, or by 0.3 for an early metal's d and 0.7 for a metal's p."}, "notes": ["Our DFT code projects the states on free atoms' orbitals, made orthogonal by Löwdin's method, and our own script averages over energy, so counts and shares are approximate.", "A shell's centre is the mean energy of the middle 80% of its filled states, over all its element's atoms, and its marks are the means around their 10% and 90% points. Its count includes its share of the bonds, so a formally empty shell has one too.", "Energies are from the Fermi level, and states are counted down to −17 eV. A shell may have gaps between its marks, so its centre is a mean and needn't be a level. Weight in a distant band can pull a mark far out, and the centre too.", "Densities of states are of both spins, and are converged to about 5%, except beside narrow peaks and in dips. Those at the Fermi level are averaged over about 0.1 eV, so beside a steep edge they take in its tail.", "The rest of the states lies in shells that aren't named, such as most elements' outer s, or in no orbital, as between the atoms. Most metals' empty p shells aren't projected on, so their neighbours' counts and shares take in part of that weight.", "The empty d shell of Ba is projected on for the shares, and not for the counts.", "The d shells of Ba and Sc are wide enough to take in part of the neighbours' states, so their weight in the filled states and at the Fermi level can be too high.", "These states are calculated without spin–orbit coupling, which would split Ba 5p."], "caution": "The crystal's structure or ground state is in some doubt; see the notes after the results.", "values": {"filled_shells": {"Ba 5p": {"electrons_per_atom": 6.0, "centre_eV": -13.99, "lower_mark_eV": -14.3, "upper_mark_eV": -13.3}, "Sc 3d": {"electrons_per_atom": 1.8, "centre_eV": -2.16, "lower_mark_eV": null, "upper_mark_eV": -0.2}, "P 3p": {"electrons_per_atom": 4.4, "centre_eV": -3.1, "lower_mark_eV": -4.1, "upper_mark_eV": -2.5}}, "states_at_the_fermi_level_per_eV_per_atom": 0.53, "mean_states_per_eV_per_atom_in_ranges_from_the_fermi_level": {"−1.5 to 0 eV": 0.27, "−0.3 to 0 eV": 0.61, "0 to 0.3 eV": 0.93, "0 to 1.5 eV": 0.8}, "shares_at_the_fermi_level_percent": {"Sc 3d": 60, "Ba 5d": 28, "P 3p": 3, "the rest": 9}, "states_at_the_fermi_level_per_eV_per_atom_of_its_element": {"Ba 5d": 0.74, "Sc 3d": 0.8, "P 3p": 0.034}}, "structure": {"cell": {"a": 4.348, "c": 7.862}, "sites": [["Ba", "1a", 0, 0, 0], ["Sc", "2d", "1/3", "2/3", 0.3752], ["P", "2d", "1/3", "2/3", 0.721]], "relaxed_in": "r²SCAN+rVV10", "starting_structure": "a calculated one from the Open Quantum Materials Database"}, "ground_state": {"method": "r²SCAN+rVV10", "program": "our DFT code", "energy_above_hull_meV_per_atom": 97, "magnetic_order": "antiferromagnetic"}, "notes_on_the_results": {"notes": ["Part of Sc 3d lies far down, among the s bands, which pull its lower mark down to −6.5 eV, so that isn't given as a value.", "Within 1.5 eV of the Fermi level the density of states, per eV and atom and averaged over about 0.1 eV, is highest (1.21) at +0.25 eV. It stays above half of that from +0.08 to +0.78 eV. Unaveraged, it is under 0.002, as in a gap or a very light band, from about −2.27 to −0.82 eV.", "The remaining notes are on the crystal's structure and ground state.", "DFT often gives a metal weak moments that the real one lacks, so this one's may not be real.", "In its magnetic order, a distortion strains the crystal by up to 1.5% and shifts atoms by up to 0.06 Å, which is averaged out in the structure that is given."]}, "run_times": {"this_property": ["Our DFT code, r²SCAN+rVV10 single point with density of states, 2 runs (10 atoms, 200 k-points, 1,215-point k-mesh for the density of states, spin-polarised): 57 to 91 s each on 16 vCPUs (Intel Xeon).", "Of these, the runs added for the analysis of the shells (methods run: r²SCAN+rVV10) used 15 vCPU-minutes.", "Of these, the runs added for the analysis of the Fermi level (methods run: r²SCAN+rVV10) used 24 vCPU-minutes.", "A calculation may also rest on runs that weren't added for it."]}}